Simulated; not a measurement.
{"step": "CH2CH* → C2H2* + H*", "face": "Al₃Ta(110)", "about": "Part of a network of reactions for the thermal atomic layer deposition of Al3Ta on itself. The slab was cut from the crystal at rev-vdW-DF2's lattice (a = 3.846, c = 8.550 Å), and is 8.1 Å thick, with its lowest 57% of atoms held and Al outermost. In rev-vdW-DF2 it had the lowest surface energy of 23 endings of 9 low-index faces that aren't polar, each in its smallest cell, at chemical potentials midway between those of the film's equilibria with its two neighbouring solids. In rev-vdW-DF2's tests of this slab with Cl, CO and an adatom, a finer k-mesh than the energies' moved an energy of adsorption by up to 0.01 eV (0.7%), a wider cell (where the site was the same) by 0.01 eV (0.6%), and more held layers by 0.04 eV (2.3%), where the percentages are of those energies' mean size.", "method": "Plane-wave PAW DFT in our DFT code. rev-vdW-DF2 made the structures and vibrations, from starts that learned potentials proposed, and r²SCAN+rVV10, optB88-vdW and RPBE are single points on those structures. optB88-vdW is close kin to rev-vdW-DF2, so their agreement shows little, and RPBE has no dispersion, so it binds large fragments too weakly. A star marks what is adsorbed. Each fragment is alone in its cell on a clean face, where a film that grows is crowded and rough. Energies are electronic, with no zero-point energy unless they say so. The slab is Al66Ta18, with its lowest 48 atoms held, in a cell of 1.40 nm² by 25 Å, with a dipole correction. Its k-mesh is 2×2 shifted for structures and 3×3 for energies, which are extrapolated from a Gaussian smearing of 0.2 eV. Each energy had a search for lower electronic states. rev-vdW-DF2's also tested for a magnet, and the other methods have spin only where it found one. Wavenumbers are with the slab held still, so by the reduced mass the stretch of a bond to one of its atoms is too low, by up to about half where that atom is much the lighter. Reactants and products are each at their lowest found, and apart, from runs that aren't among those timed here. Atoms count as bonded within 1.22 times the sum of their covalent radii plus 0.1 Å, and hollows of different stacking aren't told apart.", "search": "The learned potential PET-MAD began 18 scans and 40 guesses with the bonds half made, and refined the lowest, which it also tried at 24 other places. Another learned potential climbed from 32 copies of the lowest tops. DFT tried 2 of the lowest paths, and a lower one may exist. Moves between sites and conformers are taken to be faster than the step. One calculator jumped between all these structures, which is the likely cause of any warning on its trajectory's energy.", "known_errors": ["Against 15 barriers of small molecules on Ru, Rh, Ir and NiAl, derived from measurements (three are those of functionals that match molecular beams, one of them RPBE), the mean absolute error was 0.41 eV (46% of the mean size) in rev-vdW-DF2, 0.50 (55%) in r²SCAN+rVV10, 0.35 (39%) in optB88-vdW and 0.16 (18%) in RPBE. On average rev-vdW-DF2 put the 7 from the gas 0.56 eV (77%) too low, the 5 splittings on the surface 0.29 eV (31%) too low and the 3 recombinations 0.28 eV (22%) too high. In rev-vdW-DF2, 29 differences between them of over 0.2 eV (0.87 on average) were 58% off, and 86% had the right sign. So rev-vdW-DF2 missed our pass mark (0.2 eV and 25%, with differences under 50% off and 85% right in sign). RPBE met it. Trends between faces are barely tested. No measured case had a halogen, a precursor or a large ligand, or was on Mo or a silicide.", "A random 162 steps were searched again on PET-MAD alone, about three times as hard and from another seed. In rev-vdW-DF2 its top was over 0.1 eV lower (about 14% of a typical barrier) in 24, and that much higher in 11. Only 10 of the lower ones were converged saddles that lead to the products, and those were at most 0.5 eV lower.", "As a test of the program alone, VASP made r²SCAN+rVV10 single points on the same structures for 1099 steps of smaller fragments without spin. Its barriers differed from our DFT code's by a mean 0.004 eV (0.6% of their mean size), and by at most 0.03."], "outcome": "The top is a saddle that was converged on DFT's forces, with a negative curvature along its mode. DFT relaxations from its two sides gave the structures before and after it. Those could stop at 0.05 eV/Å, so either may be a shelf and no true minimum.", "top_above_the_reactants_eV": {"rev-vdW-DF2": 0.97, "r²SCAN+rVV10": 1.02, "optB88-vdW": 1.05, "RPBE": 1.24, "range": "0.27 eV, 25% of their mean size (0.08 eV without RPBE)"}, "reaction_energy_eV": {"rev-vdW-DF2": 0.57, "r²SCAN+rVV10": 0.63, "optB88-vdW": 0.59, "RPBE": 0.79, "range": "0.22 eV, 34% of their mean size (0.06 eV without RPBE)", "signs": "agree"}, "rates": {"about": "By transition-state theory, at kT/h over the highest in free energy of the top and the two sides, with no tunnelling, diffusion or count of equivalent paths. Where two fragments meet, a constant is per site, and is to be multiplied by both coverages. The adsorbate's atoms vibrate harmonically on a rigid slab, with imaginary modes and those under 50 cm⁻¹ raised to that, which understates the entropy of what is loosely bound.", "°C": [200, 300, 400], "forward": {"rev-vdW-DF2_zero_point_change_to_the_top_eV": -0.16, "rev-vdW-DF2_prefactor_over_the_top_at_300_°C_per_s": "1.9e+12", "log10_rate_constant_per_s": {"rev-vdW-DF2": [3.6, 5.2, 6.2], "r²SCAN+rVV10": [3.1, 4.7, 5.9], "optB88-vdW": [2.7, 4.4, 5.6], "RPBE": [0.8, 2.8, 4.3], "range": [2.8, 2.4, 1.9], "range_without_RPBE": [0.9, 0.8, 0.6]}}, "backward": {"rev-vdW-DF2_zero_point_change_to_the_top_eV": -0.02, "rev-vdW-DF2_prefactor_over_the_top_at_300_°C_per_s": "8.4e+12", "log10_rate_constant_per_s": {"rev-vdW-DF2": [8.8, 9.6, 10.1], "r²SCAN+rVV10": [8.9, 9.6, 10.1], "optB88-vdW": [8.1, 9.0, 9.6], "RPBE": [8.3, 9.2, 9.7], "range": [0.8, 0.6, 0.5], "range_without_RPBE": [0.8, 0.6, 0.5]}}}, "in_rev-vdW-DF2": {"apart": {"CH2CH*": "C to 2 Al; C to 1 Al", "C2H2*": "C to 1 Al and 1 Ta; C to 2 Al", "H*": "H to 2 Al"}, "along_the_path": {"before": {"eV_against_the_top_on_the_structures_mesh": -0.92, "parting_C3–H5_Å": 1.1, "bonded": "C to 2 Al; C to 1 Al"}, "top": {"eV_against_the_top_on_the_structures_mesh": 0.0, "parting_C3–H5_Å": 1.62, "bonded": "C to 2 Al; C to 1 Al and 1 Ta; H to 1 Al and 1 Ta"}, "after": {"eV_against_the_top_on_the_structures_mesh": -0.23, "parting_C3–H5_Å": 2.39, "bonded": "C to 2 Al; C to 1 Al and 1 Ta; H to 2 Al and 1 Ta"}}, "at_the_top": {"bonds_to_the_slab_Å": {"C1–Al(s)": [1.98, 2.14], "C3–Al(s)": [2.13], "C3–Ta(s)": [2.31], "H5–Ta(s)": [1.87], "H5–Al(s)": [1.98]}, "own_bonds_Å": {"C1–H2": 1.1, "C1–C3": 1.41, "C3–H4": 1.1}, "bader_charge_e": -2.07, "bader_charges_e": {"C1": -1.02, "H2": 0.03, "C3": -0.65, "H4": 0.01, "H5": -0.44}, "work_function_eV": {"clean": 4.01, "with_it": 3.89}, "d_band_centre_of_the_bonded_atoms_when_clean_eV": 0.47, "largest_move_of_a_slab_atom_Å": 0.3, "wavenumbers_cm-1": "682i 263 285 298 430 536 562 723 934 1016 1196 1230 1525 2917 2980", "structure_Å": "C1 0.00 0.00 1.49; H2 -0.12 -0.31 2.54; C3 -0.54 1.22 1.04; H4 -1.12 1.84 1.74; H5 0.53 2.34 0.54; Al(s) 1.36 -0.46 0.13; Al(s) -1.54 -0.38 0.07; Ta(s) -0.18 1.92 -1.13; Al(s) 1.17 4.13 0.01"}}, "run_times": ["a search for a fragment's poses with the learned potential PET-MAD (89 atoms): 142 s on 16 vCPUs (AMD EPYC).", "a search for a step's saddles with the learned potential PET-MAD (89 atoms): 362 s on 16 vCPUs (AMD EPYC).", "rev-vdW-DF2 search for a saddle and its ends in our DFT code, with the learned potential PET-MAD choosing the steps (89 atoms): 1,648 s on 16 vCPUs (Intel Xeon).", "rev-vdW-DF2 relaxation of a slab in our DFT code (84 atoms): 35 s on 16 vCPUs (AMD EPYC).", "rev-vdW-DF2 single point on a slab in our DFT code, with a search for lower electronic states, 3 runs (84 to 89 atoms): 18 to 341 s each on 16 vCPUs (AMD EPYC, Intel Xeon).", "r²SCAN+rVV10 single point on a slab in our DFT code, with a search for lower electronic states, 2 runs (84 to 89 atoms): 126 s each on 16 vCPUs (AMD EPYC).", "optB88-vdW single point on a slab in our DFT code, with a search for lower electronic states, 2 runs (84 to 89 atoms): 29 to 167 s each on 16 vCPUs (AMD EPYC, Intel Xeon).", "RPBE single point on a slab in our DFT code, with a search for lower electronic states, 2 runs (84 to 89 atoms): 28 to 57 s each on 16 vCPUs (AMD EPYC).", "searches for saddles and their ends with a learned potential, and not DFT (89 atoms): 5 s on one shared H100.", "rev-vdW-DF2 force constants of an adsorbate by finite differences in our DFT code (89 atoms): 507 s on 16 vCPUs (AMD EPYC)."]}